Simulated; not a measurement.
{"formula": "Ni4Rh4Cu", "space_group": "I4/mmm", "property": "Bader charges", "method": {"name": "r²SCAN, with Bader's analysis of the density", "program": "our DFT code", "known_error": "In our tests on over 100 crystals, our DFT code's and VASP's mean charges of an element differed by 0.01 e in the median, and by about 0.3 e at most, in perchlorates, where our DFT code's match a calculation with all the electrons."}, "notes": ["A Bader charge is not an oxidation state: in a salt it's usually smaller, and in an alloy it also counts how the atoms share the space.", "Our own script averages the atoms' charges, and gives any maximum of the density on a bond between two like atoms of a non-metal or metalloid to those atoms.", "Electrons between the atoms, as in an electride, count as an atom's unless the density has a maximum there.", "The remaining notes are on the crystal's structure and ground state.", "r²SCAN can give a metal moments that are too large, or that the real one lacks, and can choose the wrong order."], "caution": "The crystal's structure or ground state is in some doubt; see the notes after the results.", "values": {"mean_charges_e": {"Ni": 0.13, "Rh": -0.17, "Cu": 0.16}, "mean_basin_volumes_Å3": {"Ni": 10.7, "Rh": 14.4, "Cu": 10.6}}, "structure": {"cell": {"a": 7.82, "c": 3.632}, "sites": [["Ni", "8i", 0.3402, 0, 0], ["Rh", "8h", 0.3319, 0.3319, 0], ["Cu", "2a", 0, 0, 0]], "relaxed_in": "r²SCAN", "starting_structure": "a calculated one from the Alexandria database"}, "ground_state": {"method": "r²SCAN", "program": "our DFT code", "energy_above_hull_meV_per_atom": 35, "magnetic_order": "ferromagnetic"}, "notes_on_the_results": {"notes": ["The remaining notes are on the crystal's structure and ground state.", "The ground state leaves out spin–orbit coupling, which is strong on Rh, and can change or remove the moments, and with them the order and any gap."]}, "run_times": {"this_property": ["Our DFT code, r²SCAN single point with Bader charges (9 atoms, 1,029 k-points, spin-polarised): 31 s on 16 vCPUs (AMD EPYC)."]}}